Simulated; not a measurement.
{"formula": "Li5NCl2", "space_group": "R-3m", "property": "band gap under pressure", "method": {"name": "r²SCAN, from cells of slightly less and more volume with the shape and atoms relaxed, at 0 K", "program": "dft", "known_error": "In our tests of r²SCAN on nine mostly stiff crystals without moments, the gap's dE/d ln V was on average 1.0 eV from the measured one and its dE/dP 7 meV per GPa, though a soft crystal's error per GPa can be many times that."}, "notes": ["The remaining notes are on the crystal's structure and ground state.", "The gap in r²SCAN is typically 20 to 30% too narrow, by our tests."], "caution": "Some of these results are doubtful; see the notes after them.", "structure": {"cell": {"a": 3.623, "c": 28.568}, "sites": [["Li", "3a", 0, 0, 0], ["Li", "6c", 0, 0, 0.1741], ["Li", "6c", 0, 0, 0.4333], ["N", "3b", 0, 0, 0.5], ["Cl", "6c", 0, 0, 0.2817]], "relaxed_in": "r²SCAN", "starting_structure": "a calculated one from the Materials Project"}, "values": {"gap_slope_with_pressure_meV_per_GPa": -21.3, "gap_slope_with_log_volume_eV": 0.85, "least_direct_gap_slope_with_log_volume_eV": -3.77, "hydrostatic_bulk_modulus_GPa": 40.1}, "ground_state": {"method": "r²SCAN", "program": "dft", "energy_above_hull_meV_per_atom": 0, "band_gap_eV": 2.56, "magnetic_order": "none"}, "notes_on_the_results": {"notes": ["With 2% less and more volume (steps of 0.02 in ln V), and the shape and atoms relaxed, the pressure changes by +0.83 and −0.77 GPa, which is a bulk modulus of 40.1 GPa. Each 1% of volume changes a by 0.30% and c by 0.40%.", "The r²SCAN gap changes by −18 meV when squeezed and by +17 meV when stretched, so dE/d ln V is 0.85 eV and dE/dP is −21.3 meV per GPa.", "The least direct gap changes by +77 meV when squeezed and by −74 meV when stretched, so its dE/d ln V is −3.77 eV and its dE/dP is 93.9 meV per GPa.", "A slope of under 1 eV in the volume is within the method's error, so even its sign is unsure."]}, "run_times": {"this_property": ["r²SCAN relaxation in a fixed cell, 5 runs (8 atoms, 432 k-points): from 4 s (1 step) to 6 s (2 steps) on 16 vCPUs (AMD EPYC), summing to 26 s.", "r²SCAN single point with band energies, 3 runs (8 atoms, 100 k-points): from 5 s (bands at 40 k-points) to 6 s (bands at 41 k-points) on 4 vCPUs (AMD EPYC), summing to 17 s.", "Together these used 8.1 vCPU-minutes."]}}